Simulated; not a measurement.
{"formula": "MnSb2F12", "space_group": "P-1", "property": "effective masses", "method": {"name": "r²SCAN+U+rVV10 without spin–orbit coupling or phonons, as the bare bands' conductivity masses, averaged over each edge's carriers at 300 K", "program": "The DFT code and BoltzTraP2 26.3.1"}, "notes": ["A carrier's mass is the harmonic mean over directions.", "The distance to the next band is the least at one k-point, among the states within 0.1 eV of the edge.", "The moments are held in their order, which a real crystal may have lost at 300 K. Another order, even of nearly the same energy, can halve or double a heavy mass.", "Values are capped at 50 mₑ. A heavier mass is only rough, and the interpolation's noise can make it far too light.", "These masses can depend strongly on the U, and with the same U two codes differed by a quarter in one of our tests. Real carriers in such a crystal may hop as small polarons, which are left out.", "The remaining notes are on the crystal's structure and ground state.", "In our tests on five chlorides and bromides, the gap in r²SCAN with a U was up to 1.5 eV too narrow. We have tested no fluoride, whose gap may be several eV too narrow.", "r²SCAN+U+rVV10 can choose the wrong magnetic order, or give one to a crystal that really has none."], "caution": "Some of these results are doubtful; see the notes after them.", "structure": {"cell": {"a": 4.988, "b": 5.497, "c": 8.547, "alpha": 74.42, "beta": 89.86, "gamma": 63.13}, "sites": [["Mn", "1a", 0, 0, 0], ["Sb", "2i", 0.2569, 0.5153, 0.7292], ["F", "2i", 0.0337, 0.2583, 0.4536], ["F", "2i", -0.0037, 0.7292, 0.8657], ["F", "2i", 0.0652, 0.2728, 0.7939], ["F", "2i", 0.4473, 0.7431, 0.7125], ["F", "2i", 0.4737, 0.7334, 0.0646], ["F", "2i", 0.4651, 0.7369, 0.3706]], "relaxed_in": "r²SCAN+U+rVV10 (U = 1.7 eV on Mn)", "starting_structure": "a measured one from the Crystallography Open Database"}, "values": {"electron_mass_mₑ": 0.76, "electron_masses_by_direction_mₑ": {"at 8° from the normal to the ac plane": 0.74, "at 40° from a": 0.77, "at 41° from the normal to the ab plane": 0.78}, "electron_mass_within_layers_mₑ": 0.76, "electron_density_of_states_mass_mₑ": 0.75, "effective_density_of_conduction_states_at_300_K_per_cm3": 1.6e+19, "distance_to_the_next_conduction_band_of_its_spin_eV": 0.9, "hole_mass_mₑ": 37, "hole_masses_by_direction_mₑ": {"along a": 13, "at 2° from c": "over 50", "at 2° from the normal to the ac plane": "over 50"}, "hole_mass_within_layers_mₑ": 25, "hole_density_of_states_mass_mₑ": 17, "effective_density_of_valence_states_at_300_K_per_cm3": 1.8e+21, "distance_to_the_next_valence_band_of_its_spin_eV": 0.02}, "ground_state": {"method": "r²SCAN+U+rVV10", "program": "dft", "energy_above_hull_meV_per_atom": 0, "magnetic_order": "antiferromagnetic"}, "notes_on_the_results": {"notes": ["Holes: 12.7 mₑ along a, 400 at 2° from c and 3100 at 2° from the normal to the ac plane, with a harmonic mean of 36.9. Within the layers the mass runs from 12.7 mₑ along a to 2100 at 17° from the normal to the ac plane, with a harmonic mean of 25.3, or 20.3 with the heavier counted as 50. Their density-of-states mass, with all bands and valleys, is 17.0 mₑ. At the edge's own wavevector, the next band of its spin lies 0.11 eV lower. Among the states within 0.1 eV of the edge, that vertical distance falls to about 0.02 eV.", "The magnetic cell is twice as large as the crystal's primitive cell. That folds the bands, so the next band can be the same one, brought from another wavevector.", "The remaining notes are on the crystal's structure and ground state.", "Its volume ends 7% smaller than in the measured structure from which it began. The calculation leaves out thermal and zero-point expansion."], "on_the_method": {"known_error": "We have no test on magnets or on bands as narrow as its holes', whose masses depend strongly on the functional and the U, and whose real carriers often hop as small polarons."}}, "run_times": {"this_property": ["r²SCAN+U+rVV10 single point with band energies, 5 runs (30 atoms, 120 k-points, spin-polarised): from 62 s (bands at 71 k-points) to 5.5 min (bands at 239 k-points) on 16 vCPUs (AMD EPYC), summing to 12 min.", "BoltzTraP2, band interpolation and Boltzmann transport (30 atoms, 6 bands, 480 irreducible k-points): 4 s on 4 vCPUs (Intel Xeon).", "Together these used 3.3 vCPU-hours."]}}